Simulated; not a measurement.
{"formula": "LaZn3P3", "space_group": "P6_3/m", "property": "orbital make-up of the electronic states", "method": {"name": "r²SCAN, with Löwdin's projections of the states", "program": "our DFT code", "known_error": "In our tests on 61 crystals, our DFT code and VASP agreed within 0.05 eV on a centre and 1 point on a share nine times in ten, but another choice of orbitals often changes a share by 10 to 60% of itself, and typically moves a centre by 0.1 eV, or by 0.3 for an early metal's d and 0.7 for a metal's p."}, "notes": ["Our DFT code projects the states on free atoms' orbitals, made orthogonal by Löwdin's method, and our own script averages over energy, so counts and shares are approximate.", "A shell's centre is the mean energy of the middle 80% of its filled states, over all its element's atoms, and its marks are the means around their 10% and 90% points. Its count includes its share of the bonds, so a formally empty shell has one too.", "In our tests against measurement (in arXiv:1505.05245 and arXiv:2007.11150), r²SCAN put the d states of Zn and Cd 1.6 to 3.2 eV too high.", "The shares of the highest filled and the lowest empty state are means over any states that are degenerate with them. Those within 0.3 eV can differ, since a flatter band nearby can outweigh that state.", "The rest of the states lies in shells that aren't named, such as most elements' outer s, or in no orbital, as between the atoms. Most metals' empty p shells aren't projected on, so their neighbours' counts and shares take in part of that weight.", "The d shell of La is wide enough to take in part of the neighbours' states, so its weight in the filled states can be too high.", "The f shell of La is empty in the free atom, so its count is mixed in from other states, and its weight in the filled states depends much on the projection.", "r²SCAN puts the empty f levels of La too low, so their share of the lowest empty states can be too high."], "caution": "The crystal's structure or ground state is in some doubt; see the notes after the results.", "structure": {"cell": {"a": 9.569, "c": 3.969}, "sites": [["La", "2c", "1/3", "2/3", 0.25], ["Zn", "6h", 0.3543, 0.0368, 0.25], ["P", "6h", 0.4152, 0.305, 0.25]], "relaxed_in": "r²SCAN", "starting_structure": "a calculated one from the Alexandria database"}, "values": {"filled_shells": {"La 5d": {"electrons_per_atom": 2.0, "centre_eV": null, "lower_mark_eV": null, "upper_mark_eV": -1.3}, "La 4f": {"electrons_per_atom": 0.3, "centre_eV": -1.9, "lower_mark_eV": -5.5, "upper_mark_eV": -0.7}, "Zn 3d": {"electrons_per_atom": 10.0, "centre_eV": -7.35, "lower_mark_eV": -7.6, "upper_mark_eV": -6.9}, "P 3p": {"electrons_per_atom": 4.4, "centre_eV": -2.75, "lower_mark_eV": -5.9, "upper_mark_eV": -1.0}}, "shares_within_0.3_eV_of_the_valence_band_top_percent": {"P 3p": 83, "Zn 3d": 6, "La 4f": 4, "La 5d": 1, "the rest": 5}, "shares_within_0.3_eV_of_the_conduction_band_bottom_percent": {"La 5d": 56, "P 3p": 11, "La 4f": 3, "Zn 3d": 1, "the rest": 30}, "shares_of_the_highest_filled_state_percent": {"P 3p": 86, "Zn 3d": 7, "La 4f": 4, "the rest": 3}, "shares_of_the_lowest_empty_state_percent": {"La 5d": 55, "P 3p": 11, "Zn 3d": 1, "the rest": 33}}, "ground_state": {"method": "r²SCAN", "program": "our DFT code", "energy_above_hull_meV_per_atom": 33, "magnetic_order": "none"}, "notes_on_the_results": {"notes": ["Part of La 5d lies far down, among the s bands, which pull its lower mark down to −10.2 eV, and can pull its centre too, which comes out at −3.88 eV, so neither is given as a value.", "Energies are from the valence-band top, and states are counted down to −12 eV, or −17 for La 5d, Zn 3d and P 3p. A shell may have gaps between its marks, so its centre is a mean and needn't be a level. Weight in a distant band can pull a mark far out, and the centre too.", "The remaining notes are on the crystal's structure and ground state.", "The crystal lies 33 meV per atom above another structure of this formula, one built by analogy with a form of LaZn₃As₃, in space group Pnma.", "At its size, the gap in r²SCAN is typically 20 to 40% too narrow, by our tests, and can be under half the real one."]}, "run_times": {"this_property": ["Our DFT code, r²SCAN single point with density of states (14 atoms, 128 k-points, 686-point k-mesh for the density of states): 19 s on 16 vCPUs (AMD EPYC)."]}}